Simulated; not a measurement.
{"title": "First ligand exchange, on hydroxylated α-Al₂O₃(0001), with 15.3 bridging OH per nm²: POCl₃ binds at O–H and loses Cl as HCl", "sort": "first ligand exchange", "process": "Steps of this sort occur in a precursor's half-cycle of atomic layer deposition. These molecules and this surface are one of many combinations that were calculated for comparison, and need not be a working process.", "equation": "O–H* + POCl₃ → O–POCl₂* + HCl", "notation": "A star marks what is bound to the surface.", "surface": "hydroxylated α-Al₂O₃(0001), with 15.3 bridging OH per nm²", "molecules": ["POCl₃, phosphoryl chloride", "HCl, hydrogen chloride"], "series": [{"series": "on several surfaces: POCl₃ binds at X–H and loses Cl as HCl", "what_changes": "the surface", "here": "hydroxylated α-Al₂O₃(0001), with 15.3 bridging OH per nm²"}, {"series": "on hydroxylated α-Al₂O₃(0001), with 15.3 bridging OH per nm²: MOCl₃ binds at O–H and loses Cl as HCl", "what_changes": "the central atom M", "here": "P"}, {"series": "on hydroxylated α-Al₂O₃(0001), with 15.3 bridging OH per nm²: POL₃ binds at O–H and loses L as HL", "what_changes": "the ligand L", "here": "Cl"}, {"series": "on hydroxylated α-Al₂O₃(0001), with 15.3 bridging OH per nm²: a precursor of P binds at O–H and loses Cl as HCl", "what_changes": "the rest of the precursor", "here": "POCl₃"}], "method": {"slab": "The slab was cut from the bulk crystal, with 4 Al–O₃–Al layers, of which the lowest is held. Each outer Al was replaced by three H. Its back is bare and relaxed. The cell has r²SCAN+rVV10's own lattice constants. For this record DFT relaxed all but the 35 held atoms of the slab's 154 (Al₄₉H₂₁O₈₄), in a periodic cell of 12.58 by 12.58 Å at 120° (1.37 nm²) that is 25 Å high. Any DFT that went into making the slab beforehand, as for its lattice constants, was done in our DFT code, another plane-wave PAW code.", "dft": "Plane-wave PAW DFT in VASP 6.6.1, with a cutoff of 500 eV, the Γ point alone, Gaussian smearing of 0.01 eV and a dipole correction. Each gas is one molecule in a box, at the same cutoff. The PAW datasets are VASP's Al, Cl_h, H_GW, O_GW_new and P_h, whose projectors are applied in real space on slabs. Structures were converged on r²SCAN+rVV10's own forces, to 0.03 eV/Å unless a doubt says otherwise, by our optimiser, in which a learned potential only chooses the next point. Each energy is then a single point from a fresh start, with its total moment held at a whole number. Where a closed shell on a slab had orbitals that polarise easily, or a narrow gap, a start with opposed moments was tried too, and a triplet if that won, if the gap was narrow or, in r²SCAN+rVV10, if one atom had filled and empty levels close together. A molecule with a small gap was tried at other total moments. Other methods began from r²SCAN+rVV10's moments, and on a slab kept an open shell's total. The lowest state is given, and that search can miss a lower one. The values in HSE06-D3(BJ), rev-vdW-DF2 and RPBE are such single points on r²SCAN+rVV10's structures, and not those methods' own minima or saddles. RPBE has no dispersion term, so can put a state that dispersion binds, as it does a large adsorbed molecule, far too high. Short launches in RPBE start each run, seed its spins, and print the charges of r²SCAN+rVV10's orbitals, which they then hold still. Their energies and forces, of which VASP can warn, aren't used.", "search": "Paths were searched with the potential PET-MAD (PET-MAD-S 1.6, learned from r²SCAN without spin), with D3(BJ) added. From 18 choices of reacting atoms it relaxed 204 poses with the bonds half made, tried to climb from 38 of them to saddles, and drove the bonds from 20 other starts, and found 14 paths, repeats included. The choices were of these sorts: at an OH bonded to two Al, with that group's own hydrogen; at an OH bonded to two Al, with the proton of a neighbour, an OH bonded to two Al. A second learned potential made 144 further searches for saddles and relaxed 200 poses of the adsorbed gas. 9 of the lowest paths were then tried in DFT. The record gives one that runs downhill from the gas if there is one, and otherwise the lowest, preferring those without side reactions. Each saddle has a negative curvature in DFT, and was followed down on both sides. A lower path, or another reaction altogether, may exist. Any barrier between the gas and the path's start wasn't searched for in DFT.", "zero_point_terms": "They are harmonic, from the vibrations of 12 atoms at and around the reacting bonds, with all the others held. Each is for r²SCAN+rVV10's own states, and needn't suit a method whose value is between others. DFT's are from central differences of 0.03 Å, which soften the turning of an X–H, so that a free H₂'s or HF's reads up to about 200i cm⁻¹. "}, "known_errors": ["This sort of step missed our check against measurements. Against 4 measured apparent activation energies, of silanes with silica's OH and of water with Al–CH₃, with zero-point terms added, r²SCAN+rVV10 was off by 0.27 eV on average (31% of their mean size), and too low in 2. On the same structures the error was 0.26 eV (30%) in HSE06-D3(BJ), 0.28 eV (33%) in rev-vdW-DF2, 0.48 eV (56%) in RPBE. Of 5 differences over 0.3 eV between those cases, r²SCAN+rVV10 had the right sign in 3, and was off by 0.45 eV (55%) on average. One reference was measured in supercritical CO₂, and one is our slope through two measured rates. No barrier of a metal precursor, or on a nitride, was checked. As a rough test of energies, one molecule's ligand exchanges in r²SCAN+rVV10 released this share of a whole cycle's measured heat, which includes the film's condensation: 72% for Al₂O₃. These checks, and any counts of repeated searches, are from calculations in our DFT code, another code. On our DFT code's structures for 81 cases, VASP's barriers and energies differed from that code's by a mean 0.016 eV in r²SCAN+rVV10 (1.4% of their mean size), by 0.009 eV or less in HSE06-D3(BJ) and RPBE (under 1%), and by 0.031 eV in rev-vdW-DF2 (3%). In the 38 quickest of 64 cases that were repeated whole, r²SCAN+rVV10's values differed by a median 0.013 eV (1%). But three of those searches ended with another path or site, and had values up to fourfold, or 1.5 eV, apart.", "In 97 random steps of this kind, searched with one potential, a second search with twice the tries found a path more than 0.1 eV lower, or one with no barrier, in 16, where barriers averaged 0.9 eV. Three slower ones hadn't ended, and neither search can find a mechanism that wasn't among its routes.", "In our DFT code, a finer k-mesh moved barriers and reaction energies by under 0.01 eV on average (under 1%), and by 0.17 eV at most.", "Energies are electronic ones, extrapolated to no smearing, with no zero-point, thermal or entropy terms and no spin–orbit coupling. They hold for this slab and coverage, and the slab's size wasn't varied for this case."], "doubts": ["Some of these results are doubtful; see the notes after them."], "reacting_bonds": {"site_and_mechanism": "at an OH bonded to two Al, with the proton of a neighbour, an OH bonded to two Al", "bonds_to_form": ["H135–Cl157", "P155–O128"], "bonds_to_break": ["O114–H135", "P155–Cl157"]}, "outcome": "Three saddles were found on the path. The path's largest rise is from intermediate 3 to the products apart.", "values": [{"quantity": "barrier", "definition": "The energy of saddle 3 less that of intermediate 3. It's the path's largest rise from a minimum to a later saddle. In RPBE, another of the path's saddles or minima gives a larger value, which is the one given.", "eV": {"r²SCAN+rVV10": 1.46, "HSE06-D3(BJ)": 1.51, "rev-vdW-DF2": 1.36, "RPBE": 1.32}, "agreement": "The slab's 3 methods with dispersion span 0.15 eV, or 10% of r²SCAN+rVV10's value.", "zero_point_term_to_add_eV": {"r²SCAN+rVV10": -0.15}}, {"quantity": "saddle's energy from the gas", "definition": "The energy of saddle 2 less that of the reactants apart. It's negative where the saddle lies below the gas's level.", "eV": {"r²SCAN+rVV10": 0.65, "HSE06-D3(BJ)": 0.48, "rev-vdW-DF2": 0.58, "RPBE": 1.52}, "agreement": "The slab's 3 methods with dispersion agree on the sign, and span 0.17 eV, or 26% of r²SCAN+rVV10's value. RPBE, without dispersion, has the same sign as r²SCAN+rVV10.", "zero_point_term_to_add_eV": {"r²SCAN+rVV10": -0.02}}, {"quantity": "reverse barrier, out of an earlier well", "definition": "The energy of saddle 2 less that of intermediate 3. It's the largest such rise on the way back from the path's end. Intermediate 3 comes before the step's own change is complete, and from the path's end back to it the largest rise is only 0.00 eV in r²SCAN+rVV10.", "eV": {"r²SCAN+rVV10": 2.14, "HSE06-D3(BJ)": 2.19, "rev-vdW-DF2": 1.93, "RPBE": 1.62}, "agreement": "The slab's 3 methods with dispersion span 0.26 eV, or 12% of r²SCAN+rVV10's value.", "zero_point_term_to_add_eV": {"r²SCAN+rVV10": -0.04}}, {"quantity": "largest rise", "definition": "Each method's own largest rise from one state to a later one, between the reactants and the products, among the states that it calculated. In r²SCAN+rVV10 it's from intermediate 3 to the products apart.", "eV": {"r²SCAN+rVV10": 1.93, "HSE06-D3(BJ)": 1.99, "rev-vdW-DF2": 1.77, "RPBE": 1.52}, "agreement": "The slab's 3 methods with dispersion span 0.22 eV, or 11% of r²SCAN+rVV10's value.", "zero_point_term_to_add_eV": {"r²SCAN+rVV10": -0.18}}, {"quantity": "adsorption energy", "definition": "The energy of the path's start less that of the reactants apart. It's negative where the gas binds, before it reacts. Places near the reacting sites were searched, and DFT also began from the lowest pose of a separate search over the whole face.", "eV": {"r²SCAN+rVV10": -0.58, "HSE06-D3(BJ)": -0.67, "rev-vdW-DF2": -0.51, "RPBE": 0.19}, "agreement": "The slab's 3 methods with dispersion agree on the sign, and span 0.16 eV, or 28% of r²SCAN+rVV10's value. RPBE, without dispersion, has the opposite sign to r²SCAN+rVV10.", "zero_point_term_to_add_eV": {"r²SCAN+rVV10": 0.02}}, {"quantity": "reaction energy", "definition": "The energy of the products apart less that of the reactants apart. It's negative where the step releases energy. The surface after was relaxed from this path's end, and may not be in its lowest form.", "eV": {"r²SCAN+rVV10": 0.44, "HSE06-D3(BJ)": 0.28, "rev-vdW-DF2": 0.41, "RPBE": 1.21}, "agreement": "The slab's 3 methods with dispersion agree on the sign, and span 0.16 eV, or 36% of r²SCAN+rVV10's value. RPBE, without dispersion, has the same sign as r²SCAN+rVV10.", "zero_point_term_to_add_eV": {"r²SCAN+rVV10": -0.15}}, {"quantity": "reaction energy to the lowest product found", "definition": "The same equation's energy, to the lowest product of a separate search over sites and conformers, which a learned potential proposed and DFT relaxed. No path to that product was calculated. This case's series take this value. Its route or site, before it relaxed: at an OH bonded to two Al, with that group's own hydrogen. In it O114 is bonded to P155 and Al110; P155 is bonded to O156, O114, Cl158 and Cl159.", "eV": {"r²SCAN+rVV10": -1.09, "HSE06-D3(BJ)": -1.26, "rev-vdW-DF2": -0.98, "RPBE": -0.28}, "agreement": "The slab's 3 methods with dispersion agree on the sign, and span 0.28 eV, or 26% of r²SCAN+rVV10's value. RPBE, without dispersion, has the same sign as r²SCAN+rVV10."}, {"quantity": "reaction energy before anything leaves", "definition": "The energy of the path's end less that of the reactants apart.", "eV": {"r²SCAN+rVV10": -0.03, "HSE06-D3(BJ)": -0.21, "rev-vdW-DF2": -0.01, "RPBE": 1.13}, "agreement": "The slab's 3 methods with dispersion agree on the sign, and span 0.20 eV.", "zero_point_term_to_add_eV": {"r²SCAN+rVV10": -0.11}}, {"quantity": "desorption energy of what leaves", "definition": "The energy of the products apart less that of the path's end. It includes the surface's relaxation afterwards, and no barrier to it was searched for.", "eV": {"r²SCAN+rVV10": 0.47, "HSE06-D3(BJ)": 0.49, "rev-vdW-DF2": 0.42, "RPBE": 0.08}, "agreement": "The slab's 3 methods with dispersion agree on the sign, and span 0.07 eV, or 15% of r²SCAN+rVV10's value. RPBE, without dispersion, has the same sign as r²SCAN+rVV10.", "zero_point_term_to_add_eV": {"r²SCAN+rVV10": -0.05}}], "rate_constants": {"about": "log₁₀ of rates in s⁻¹ over one saddle at one site, by harmonic transition-state theory. Each takes its method's energies, and r²SCAN+rVV10's quantum vibrations of the atoms that the zero-point terms cover, with those under 50 cm⁻¹ raised to that. The spread is that of the methods with dispersion. It isn't the whole error, since tunnelling, other paths, anharmonic motion and the other atoms' entropy are left out. None is given where a barrier is too low for the theory, or from a molecule that the method binds by under 3kT. They haven't been checked against measurements, and aren't rates of growth or etching.", "tables": [{"of": "From the gas over saddle 2. It's for a free site and an ideal gas at 1 Torr, and holds while adsorbed molecules mostly desorb again. None is given where they would mostly fill the site.", "rates": [{"celsius": 100, "log10_per_second": {"r²SCAN+rVV10": -8.8, "HSE06-D3(BJ)": -6.4, "rev-vdW-DF2": -7.7, "RPBE": -20.4}, "spread_in_decades": 2.4}, {"celsius": 200, "log10_per_second": {"r²SCAN+rVV10": -6.8, "HSE06-D3(BJ)": -5.0, "rev-vdW-DF2": -6.0, "RPBE": -16.0}, "spread_in_decades": 1.8}, {"celsius": 300, "log10_per_second": {"r²SCAN+rVV10": -5.5, "HSE06-D3(BJ)": -3.9, "rev-vdW-DF2": -4.8, "RPBE": -13.0}, "spread_in_decades": 1.6}, {"celsius": 400, "log10_per_second": {"r²SCAN+rVV10": -4.5, "HSE06-D3(BJ)": -3.2, "rev-vdW-DF2": -3.9, "RPBE": -11.0}, "spread_in_decades": 1.3}]}, {"of": "From intermediate 3 over saddle 3. In RPBE another saddle or minimum gives a larger rise, so there the step is probably slower. Another stretch of the step rises by more than this barrier, so the whole step can be slower.", "rates": [{"celsius": 100, "log10_per_second": {"r²SCAN+rVV10": -4.4, "HSE06-D3(BJ)": -5.1, "rev-vdW-DF2": -3.0, "RPBE": null}, "spread_in_decades": 2.1}, {"celsius": 200, "log10_per_second": {"r²SCAN+rVV10": -0.5, "HSE06-D3(BJ)": -1.0, "rev-vdW-DF2": 0.6, "RPBE": null}, "spread_in_decades": 1.6}, {"celsius": 300, "log10_per_second": {"r²SCAN+rVV10": 2.0, "HSE06-D3(BJ)": 1.6, "rev-vdW-DF2": 3.0, "RPBE": null}, "spread_in_decades": 1.4}, {"celsius": 400, "log10_per_second": {"r²SCAN+rVV10": 3.8, "HSE06-D3(BJ)": 3.5, "rev-vdW-DF2": 4.6, "RPBE": null}, "spread_in_decades": 1.1}]}, {"of": "Backwards from intermediate 3 over saddle 2. ", "rates": [{"celsius": 100, "log10_per_second": {"r²SCAN+rVV10": -15.8, "HSE06-D3(BJ)": -16.5, "rev-vdW-DF2": -13.0, "RPBE": -8.8}, "spread_in_decades": 3.5}, {"celsius": 200, "log10_per_second": {"r²SCAN+rVV10": -9.8, "HSE06-D3(BJ)": -10.2, "rev-vdW-DF2": -7.5, "RPBE": -4.2}, "spread_in_decades": 2.7}, {"celsius": 300, "log10_per_second": {"r²SCAN+rVV10": -5.8, "HSE06-D3(BJ)": -6.2, "rev-vdW-DF2": -3.9, "RPBE": -1.2}, "spread_in_decades": 2.3}, {"celsius": 400, "log10_per_second": {"r²SCAN+rVV10": -3.0, "HSE06-D3(BJ)": -3.3, "rev-vdW-DF2": -1.4, "RPBE": 0.9}, "spread_in_decades": 1.9}]}]}, "notes": ["Where two minima follow each other on the path, the saddle between them wasn't located. They can differ in conformation or in bonding.", "The first search's path had its top at +0.65 eV from the reactants apart in r²SCAN+rVV10, and a saddle at which none of the step's bonds was clearly changing. So the search was repeated from another seed. That gave a path whose saddles and end reach +0.65 eV, and whose last energy, with any further reactions, is +0.46 eV. It was less sound or not clearly better, so this record gives the first. The first's last energy is +0.44 eV.", "HSE06-D3(BJ)'s exact exchange is on VASP's coarser grid (PRECFOCK = Fast). "], "states": {"about": "All of these are r²SCAN+rVV10's, unless a key names another method. An atom's number is its place in the cell, and a bonded neighbour is any atom within about 1.3 times the sum of the covalent radii, which at a saddle can be a mere contact. Energies count from the surface before the step, with any arriving gas far away. An imaginary wavenumber is from DFT's curvature along a direction that the optimiser's model gave, so its size is roughly a lower limit. Stiff vibrations are the harmonic ones above 1300 cm⁻¹, of the atoms around the reacting bonds alone. A slab's gap and edges are those of the whole thin slab at its k-points, surface states and underside included, so they aren't the material's own. Where a molecule has no bound empty level, its LUMO is a state of its box. The dipole is the whole cell's, and is positive where its positive end is on top. Bader's charges are from VASP's smooth valence density, in basins that critic2 found, and in tests lay up to 0.23 e from those of our DFT code (about 6% of Si's, and 10% of H's). ", "in_order": [{"state": "the surface before the step", "is": "a minimum", "lengths_Å": {"O114–H135": 0.96}, "stiff_vibrations_per_cm": [3583, 3807], "bonded_neighbours_Å": {"O114": "H135 0.96, Al110 1.83, Al100 1.94", "O128": "H151 0.97, Al109 1.82, Al100 1.92", "H135": "O114 0.96"}, "bader_charges_e": {"O114": -1.45, "O128": -1.53, "H135": 0.61}, "gap_eV": {"r²SCAN+rVV10": 4.97, "HSE06-D3(BJ)": 5.65}, "band_edges_from_the_vacuum_eV": {"r²SCAN+rVV10": {"highest_filled": -5.57, "lowest_empty": -0.6}, "HSE06-D3(BJ)": {"highest_filled": -6.32, "lowest_empty": -0.67}}, "dipole_e_Å": 0.85}, {"state": "the arriving gas", "is": "a molecule of POCl₃", "lengths_Å": {"P155–Cl157": 2.0}, "stiff_vibrations_per_cm": [1320], "bonded_neighbours_Å": {"P155": "O156 1.45, Cl158 2.00, Cl157 2.00, Cl159 2.00", "Cl157": "P155 2.00"}, "bader_charges_e": {"P155": 3.05, "Cl157": -0.56}, "homo_lumo_gap_eV": {"r²SCAN+rVV10": 5.54, "HSE06-D3(BJ)": 6.63}}, {"state": "the path's start", "is": "a minimum", "energy_eV": -0.58, "lengths_Å": {"H135–Cl157": 3.45, "P155–O128": 3.34, "O114–H135": 0.96, "P155–Cl157": 1.99}, "stiff_vibrations_per_cm": [3589, 3782], "bonded_neighbours_Å": {"O114": "H135 0.96, Al110 1.81, Al100 1.92", "O128": "H151 0.97, Al109 1.81, Al100 1.93", "H135": "O114 0.96", "P155": "O156 1.46, Cl157 1.99, Cl158 2.00, Cl159 2.00", "Cl157": "P155 1.99"}, "bader_charges_e": {"O114": -1.5, "O128": -1.52, "H135": 0.66, "P155": 3.06, "Cl157": -0.55, "sum over the atoms from the gas": 0.01}, "gap_eV": {"r²SCAN+rVV10": 2.67, "HSE06-D3(BJ)": 3.79}, "dipole_e_Å": 1.05}, {"state": "saddle 1", "is": "a saddle", "energy_eV": 0.38, "lengths_Å": {"H135–Cl157": 2.25, "P155–O128": 2.08, "O114–H135": 0.96, "P155–Cl157": 2.05}, "angles_deg": {"O114–H135–Cl157": 152, "P155–Cl157–H135": 89, "Cl157–P155–O128": 86}, "stiff_vibrations_per_cm": [3378, 3838], "bonded_neighbours_Å": {"O114": "H135 0.96, Al110 1.81, Al100 1.87", "O128": "H151 0.99, Al109 1.96, P155 2.08", "H135": "O114 0.96", "P155": "O156 1.48, O128 2.08, Cl157 2.05, Cl158 2.05, Cl159 2.12", "Cl157": "P155 2.05"}, "bader_charges_e": {"O114": -1.5, "O128": -1.4, "H135": 0.66, "P155": 2.88, "Cl157": -0.54}, "gap_eV": {"r²SCAN+rVV10": 3.12, "HSE06-D3(BJ)": 4.26}, "dipole_e_Å": 0.13, "other_bonds_since_the_reactants": "Al100–O128 parted"}, {"state": "intermediate 1", "is": "a minimum", "energy_eV": 0.35, "lengths_Å": {"H135–Cl157": 2.27, "P155–O128": 1.84, "O114–H135": 0.96, "P155–Cl157": 2.08}, "other_bonds_since_the_reactants": "Al100–O128 parted"}, {"state": "saddle 2", "is": "a saddle", "energy_eV": 0.65, "lengths_Å": {"H135–Cl157": 2.09, "P155–O128": 1.72, "O114–H135": 0.97, "P155–Cl157": 2.19}, "angles_deg": {"O114–H135–Cl157": 165, "P155–Cl157–H135": 102, "Cl157–P155–O128": 86}, "stiff_vibrations_per_cm": [3327, 3624], "bonded_neighbours_Å": {"O114": "H135 0.97, Al110 1.80, Al100 1.85", "O128": "H151 0.99, P155 1.72, Al109 2.38", "H135": "O114 0.97", "P155": "O156 1.48, O128 1.72, Cl159 2.15, Cl158 2.16, Cl157 2.19", "Cl157": "P155 2.19"}, "bader_charges_e": {"O114": -1.52, "O128": -1.44, "H135": 0.67, "P155": 2.87, "Cl157": -0.53}, "gap_eV": {"r²SCAN+rVV10": 3.34, "HSE06-D3(BJ)": 4.38}, "dipole_e_Å": -0.37, "other_bonds_since_the_reactants": "Al100–O128 and Al109–O128 parted"}, {"state": "intermediate 2", "is": "a minimum", "energy_eV": -1.24, "lengths_Å": {"H135–Cl157": 2.2, "P155–O128": 1.52, "O114–H135": 0.98, "P155–Cl157": 4.36}, "other_bonds_since_the_reactants": "O116–H151 formed, and Al100–O128 and O128–H151 parted"}, {"state": "intermediate 3", "is": "a minimum", "energy_eV": -1.49, "lengths_Å": {"H135–Cl157": 4.22, "P155–O128": 1.53, "O114–H135": 0.97, "P155–Cl157": 6.17}, "stiff_vibrations_per_cm": [1376, 2731, 3595], "bonded_neighbours_Å": {"O114": "H135 0.97, Al110 1.80, Al100 1.87", "O128": "P155 1.53, Al109 1.92, Al100 2.39", "H135": "O114 0.97", "P155": "O156 1.46, O128 1.53, Cl159 2.04, Cl158 2.04", "Cl157": "none"}, "bader_charges_e": {"O114": -1.52, "O128": -1.55, "H135": 0.68, "P155": 3.28, "Cl157": -0.78}, "gap_eV": {"r²SCAN+rVV10": 4.15, "HSE06-D3(BJ)": 5.01}, "dipole_e_Å": -0.63, "other_bonds_since_the_reactants": "O116–H151 formed, and Al100–O128 and O128–H151 parted"}, {"state": "saddle 3", "is": "a saddle", "energy_eV": -0.03, "lengths_Å": {"H135–Cl157": 1.3, "P155–O128": 1.51, "O114–H135": 2.54, "P155–Cl157": 4.24}, "angles_deg": {"O114–H135–Cl157": 123, "P155–Cl157–H135": 14, "Cl157–P155–O128": 114}, "stiff_vibrations_per_cm": [1410, 2511, 2675], "bonded_neighbours_Å": {"O114": "Al110 1.75, Al100 1.79", "O128": "P155 1.51, Al109 1.92", "H135": "Cl157 1.30", "P155": "O156 1.47, O128 1.51, Cl159 2.04, Cl158 2.04", "Cl157": "H135 1.30"}, "bader_charges_e": {"O114": -1.59, "O128": -1.54, "H135": 0.4, "P155": 3.29, "Cl157": -0.42}, "gap_eV": {"r²SCAN+rVV10": 3.87, "HSE06-D3(BJ)": 4.94}, "dipole_e_Å": -0.13, "other_bonds_since_the_reactants": "O116–H151 formed, and Al100–O128 and O128–H151 parted"}, {"state": "the path's end", "is": "a minimum", "energy_eV": -0.03, "lengths_Å": {"H135–Cl157": 1.31, "P155–O128": 1.51, "O114–H135": 2.75, "P155–Cl157": 4.22}, "stiff_vibrations_per_cm": [1411, 2500, 2588], "bonded_neighbours_Å": {"O114": "Al110 1.74, Al100 1.79", "O128": "P155 1.51, Al109 1.93", "H135": "Cl157 1.31", "P155": "O156 1.47, O128 1.51, Cl159 2.04, Cl158 2.04", "Cl157": "H135 1.31"}, "bader_charges_e": {"O114": -1.59, "O128": -1.54, "H135": 0.41, "P155": 3.29, "Cl157": -0.43}, "gap_eV": {"r²SCAN+rVV10": 3.82, "HSE06-D3(BJ)": 4.91}, "dipole_e_Å": -0.14, "other_bonds_since_the_reactants": "O116–H151 formed, and Al100–O128 and O128–H151 parted"}, {"state": "the surface after the step", "is": "a minimum", "lengths_Å": {"P155–O128": 1.52}, "stiff_vibrations_per_cm": [1301, 1405, 2525], "bonded_neighbours_Å": {"O114": "Al110 1.75, Al100 1.80", "O128": "P155 1.52, Al109 1.92", "P155": "O156 1.46, O128 1.52, Cl159 2.04, Cl158 2.05"}, "bader_charges_e": {"O114": -1.59, "O128": -1.55, "P155": 3.28}, "gap_eV": {"r²SCAN+rVV10": 3.91, "HSE06-D3(BJ)": 4.97}, "band_edges_from_the_vacuum_eV": {"r²SCAN+rVV10": {"highest_filled": -5.67, "lowest_empty": -1.76}, "HSE06-D3(BJ)": {"highest_filled": -6.46, "lowest_empty": -1.5}}, "dipole_e_Å": -0.02, "other_bonds_since_the_reactants": "O116–H151 formed, and Al100–O128 and O128–H151 parted"}, {"state": "the leaving gas", "is": "a molecule of HCl", "lengths_Å": {"H135–Cl157": 1.28}, "stiff_vibrations_per_cm": [2971], "bonded_neighbours_Å": {"H135": "Cl157 1.28", "Cl157": "H135 1.28"}, "bader_charges_e": {"H135": 0.29, "Cl157": -0.29}, "homo_lumo_gap_eV": {"r²SCAN+rVV10": 7.8, "HSE06-D3(BJ)": 8.31}}]}, "structures": {"about": "Positions in Å of the reacting groups and the atoms that hold them, with the vacuum along +z. The slab is periodic in its plane, so two bonded atoms may be printed a cell apart. The minima and saddles are r²SCAN+rVV10's.", "the path's start": "Al100 1.79 5.18 11.40; Al109 3.57 3.13 11.71; Al110 2.67 7.79 11.72; O114 1.53 6.67 12.58; O128 3.18 4.65 12.62; H135 1.76 6.42 13.48; H151 3.92 5.28 12.63; P155 2.78 4.84 15.94; O156 1.60 5.31 15.24; Cl157 4.49 5.75 15.47; Cl158 3.18 2.89 15.73; Cl159 2.65 5.06 17.92", "saddle 1": "Al100 1.70 5.23 11.27; Al109 3.61 3.11 11.76; Al110 2.70 7.79 11.71; O114 1.58 6.62 12.51; O128 3.40 4.50 13.13; H135 1.73 6.39 13.43; H151 4.18 5.10 13.00; P155 3.02 4.26 15.15; O156 1.85 3.44 14.77; Cl157 3.03 6.30 15.26; Cl158 4.95 3.61 15.35; Cl159 2.75 4.12 17.26", "saddle 2": "Al100 1.68 5.24 11.22; Al109 3.62 3.02 11.70; Al110 2.72 7.78 11.72; O114 1.65 6.56 12.52; O128 3.50 4.48 13.58; H135 1.78 6.33 13.45; H151 4.29 5.04 13.38; P155 3.31 3.96 15.21; O156 2.79 2.59 15.02; Cl157 1.71 5.45 15.34; Cl158 5.46 4.06 15.41; Cl159 3.30 4.08 17.35", "saddle 3": "Al100 1.66 5.26 11.37; Al109 3.60 3.09 11.75; Al110 2.61 7.70 11.78; O114 1.51 6.60 12.57; O128 3.27 4.49 13.02; H135 0.76 6.54 14.99; H151 5.11 5.92 12.66; P155 2.94 4.55 14.50; O156 1.57 4.75 14.97; Cl157 0.09 7.50 15.55; Cl158 3.70 2.87 15.39; Cl159 4.17 5.94 15.36", "the path's end": "Al100 1.66 5.27 11.37; Al109 3.59 3.09 11.75; Al110 2.61 7.70 11.78; O114 1.51 6.60 12.56; O128 3.26 4.49 13.03; H135 0.72 6.39 15.19; H151 5.11 5.92 12.66; P155 2.94 4.56 14.51; O156 1.56 4.77 14.98; Cl157 0.04 7.42 15.61; Cl158 3.68 2.89 15.41; Cl159 4.17 5.95 15.36"}, "notes_on_the_results": {"doubts": ["By intermediate 2, O128–H151 parted too. The equation doesn't show that, and the energies include it.", "Another proposed path, which might be lower, came to nothing in DFT. The path has a hump, at which no saddle was found.", "At saddle 3 none of the step's own bonds is clearly forming or breaking: each is either well beyond a bond's length or little changed by the unstable mode, in which H135 moves most. So it's either a very loose saddle or that of another motion on the way, such as a group's turning. Values that rest on it are this path's, and a better path may lie lower.", "This path's product lies 1.5 eV above the lowest that was found in r²SCAN+rVV10, so the rise to it is this path's alone, and the step's may be far lower.", "The barrier counts from intermediate 3, in which a bond has already changed, and which lies 0.91 eV below the whole adsorbed gas."]}, "run_times": ["search for the step's paths with the learned potential PET-MAD and D3(BJ), 2 runs (159 atoms): 9,658 to 19,904 s each on 16 vCPUs (AMD EPYC).", "first guesses at the step's saddles with the learned potential PET-MAD and D3(BJ), 2 runs (159 atoms): 527 to 576 s each on 16 vCPUs (AMD EPYC).", "searches for saddles and their ends with a learned potential, and not DFT, 6 runs (159 atoms): 26 to 581 s each on one shared H100.", "turning groups about their bonds, with no energies, 2 runs: 6 s each on 4 vCPUs (AMD EPYC).", "relaxations with a learned potential, and not DFT, 3 runs (157 to 159 atoms): 21 to 40 s each on one shared H100.", "checks of the proposed structures with the learned potential PET-MAD and D3(BJ), 3 runs (159 atoms): 32 to 390 s each on 8 vCPUs (AMD EPYC, Intel Xeon).", "r²SCAN+rVV10 relaxation in VASP, with the learned potential PET-MAD choosing the steps, 17 runs (154 to 159 atoms): 337 to 1,577 s each on 32 vCPUs (AMD EPYC, Intel Xeon).", "r²SCAN+rVV10 single point in VASP, after a rough start in RPBE, 31 runs (154 to 159 atoms): 251 to 569 s each on 32 vCPUs (AMD EPYC, Intel Xeon).", "r²SCAN+rVV10 relaxation of a molecule in VASP, with the learned potential PET-MAD choosing the steps, 3 runs (2 to 5 atoms): 73 to 209 s each on 8 vCPUs (AMD EPYC, Intel Xeon).", "r²SCAN+rVV10 single point of a molecule in VASP, after a rough start in RPBE, 3 runs (2 to 5 atoms): 94 to 105 s each on 8 vCPUs (AMD EPYC, Intel Xeon).", "r²SCAN+rVV10 search for saddles and their ends in VASP, with the learned potential PET-MAD choosing the steps, 2 runs (159 atoms): 55,368 to 61,193 s each on 32 vCPUs (Intel Xeon).", "search for the lowest product with the learned potential PET-MAD and D3(BJ) (159 atoms): 397 s on 16 vCPUs (Intel Xeon).", "relaxations with the learned potential PET-MAD and D3(BJ) (157 atoms): 218 s on 16 vCPUs (Intel Xeon).", "rev-vdW-DF2 single point in VASP, after a rough start in RPBE, 14 runs (154 to 159 atoms): 270 to 468 s each on 16 vCPUs (AMD EPYC, Intel Xeon).", "RPBE single point in VASP, after a rough start in RPBE, 14 runs (154 to 159 atoms): 187 to 372 s each on 16 vCPUs (AMD EPYC, Intel Xeon).", "HSE06-D3(BJ) single point in VASP, after a rough start in RPBE, 14 runs (154 to 159 atoms): 588 to 1,396 s each on 32 vCPUs (AMD EPYC, Intel Xeon).", "rev-vdW-DF2 single point of a molecule in VASP, after a rough start in RPBE, 3 runs (2 to 5 atoms): 34 to 43 s each on 8 vCPUs (AMD EPYC, Intel Xeon).", "RPBE single point of a molecule in VASP, after a rough start in RPBE, 3 runs (2 to 5 atoms): 16 to 21 s each on 8 vCPUs (AMD EPYC, Intel Xeon).", "HSE06-D3(BJ) single point of a molecule in VASP, after a rough start in RPBE, 3 runs (2 to 5 atoms): 22 to 31 s each on 8 vCPUs (AMD EPYC, Intel Xeon).", "r²SCAN+rVV10 force constants by finite differences in VASP, 13 runs (154 to 159 atoms): 4,238 to 9,470 s each on 32 vCPUs (AMD EPYC, Intel Xeon).", "r²SCAN+rVV10 force constants by finite differences in VASP, 3 runs (2 to 5 atoms): 282 to 949 s each on 8 vCPUs (AMD EPYC, Intel Xeon)."]}